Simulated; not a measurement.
{"formula": "BaMgHF3", "space_group": "Cmcm", "property": "orbital make-up of the electronic states", "method": {"name": "r²SCAN, with Löwdin's projections of the states", "program": "our DFT code", "known_error": "In our tests on 61 crystals, our DFT code and VASP agreed within 0.05 eV on a centre and 1 point on a share nine times in ten, but another choice of orbitals often changes a share by 10 to 60% of itself, and typically moves a centre by 0.1 eV, or by 0.3 for an early metal's d and 0.7 for a metal's p."}, "notes": ["Our DFT code projects the states on free atoms' orbitals, made orthogonal by Löwdin's method, and our own script averages over energy, so counts and shares are approximate.", "A shell's centre is the mean energy of the middle 80% of its filled states, over all its element's atoms, and its marks are the means around their 10% and 90% points. Its count includes its share of the bonds, so a formally empty shell has one too.", "What a shell has below the lowest energy that is counted, as in the 2s bands of N, O and F, is left out, so its count can be short.", "Energies are from the valence-band top, and states are counted down to −12 eV, or −17 for Ba 5p. A shell may have gaps between its marks, so its centre is a mean and needn't be a level. Weight in a distant band can pull a mark far out, and the centre too.", "The shares of the highest filled and the lowest empty state are means over any states that are degenerate with them. Those within 0.3 eV can differ, since a flatter band nearby can outweigh that state.", "The rest of the states lies in shells that aren't named, such as most elements' outer s, or in no orbital, as between the atoms. Most metals' empty p shells aren't projected on, so their neighbours' counts and shares take in part of that weight.", "The empty d shell of Ba is projected on for the shares, and not for the counts.", "The d shell of Ba is wide enough to take in part of the neighbours' states, so its weight in the filled states can be too high.", "These states are calculated without spin–orbit coupling, which would split Ba 5p.", "The remaining notes are on the crystal's structure and ground state.", "The gap of a halide in r²SCAN is typically 25 to 35% too narrow, by our tests."], "structure": {"cell": {"a": 4.179, "b": 14.165, "c": 5.725}, "sites": [["Ba", "4c", 0, 0.355, 0.25], ["Mg", "4c", 0, 0.0875, 0.25], ["H", "4a", 0, 0, 0], ["F", "4c", 0, 0.5819, 0.25], ["F", "8f", 0, 0.1854, 0.0129]], "relaxed_in": "r²SCAN", "starting_structure": "a calculated one, made by putting other elements into a structure from the Materials Project or the Crystallography Open Database and relaxing it with the learned potential PET-OMat"}, "values": {"filled_shells": {"Ba 5p": {"electrons_per_atom": 5.9, "centre_eV": -10.84, "lower_mark_eV": -11.0, "upper_mark_eV": -9.7}, "H 1s": {"electrons_per_atom": 1.7, "centre_eV": -1.06, "lower_mark_eV": -3.7, "upper_mark_eV": -0.2}, "F 2p": {"electrons_per_atom": 5.8, "centre_eV": -3.58, "lower_mark_eV": -4.6, "upper_mark_eV": -2.8}}, "shares_within_0.3_eV_of_the_valence_band_top_percent": {"H 1s": 81, "F 2p": 11, "Ba 5d": 6, "the rest": 3}, "shares_within_0.3_eV_of_the_conduction_band_bottom_percent": {"Ba 5d": 65, "F 2p": 3, "H 1s": 1, "the rest": 31}, "shares_of_the_highest_filled_state_percent": {"H 1s": 83, "F 2p": 12, "Ba 5d": 3, "the rest": 2}, "shares_of_the_lowest_empty_state_percent": {"Ba 5d": 69, "F 2p": 2, "the rest": 29}}, "ground_state": {"method": "r²SCAN", "program": "our DFT code", "energy_above_hull_meV_per_atom": 23, "magnetic_order": "none"}, "notes_on_the_results": {"notes": ["The highest energy at which Ba 5p holds most of the states is −10.56 eV, and the next band begins 5.05 eV above that."]}, "run_times": {"this_property": ["Our DFT code, r²SCAN single point with density of states, 2 runs (12 atoms, 180 k-points, 1,960-point k-mesh for the density of states): 9 to 26 s each on 16 vCPUs.", "Of these, the runs added for the analysis of the shells (methods run: r²SCAN) used 6.9 vCPU-minutes.", "Of these, the runs added for the analysis of the band edges (methods run: r²SCAN) used 2.4 vCPU-minutes.", "A calculation may also rest on runs that weren't added for it."]}}